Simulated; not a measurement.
{"fragment": "AlH(CH3)2", "formula": "AlC2H7", "covered_by": "Al*, 4 in the cell, or 3.9 a nm²", "face": "IrAl(110)", "about": "Part of a network of reactions for the thermal atomic layer deposition of IrAl on itself. The slab was cut from the crystal at rev-vdW-DF2's lattice (a = 3.006 Å), and is 6.5 Å thick, with its lowest 50% of atoms held and Al and Ir outermost. In rev-vdW-DF2 it had the lowest surface energy, by only 1 to 3%, of 8 endings of 5 low-index faces that aren't polar, each in its smallest cell, at chemical potentials midway between those of the film's equilibria with its two neighbouring solids. In rev-vdW-DF2's tests of this slab with Cl, CO and an adatom, a finer k-mesh than the energies' moved an energy of adsorption by up to 0.04 eV (2.2%), a wider cell (where the site was the same) by 0.02 eV (1.0%), and more held layers by 0.08 eV (4.1%), where the percentages are of those energies' mean size.", "method": "Plane-wave PAW DFT in our DFT code. rev-vdW-DF2 made the structures and vibrations, from starts that learned potentials proposed, and r²SCAN+rVV10, optB88-vdW and RPBE are single points on those structures. optB88-vdW is close kin to rev-vdW-DF2, so their agreement shows little. RPBE has no dispersion, so it binds large fragments too weakly, to the slab and to each other. A star marks what is adsorbed. Energies are electronic, with no zero-point energy unless they say so. PET-MAD ran with D3 dispersion. The slab is Al32Ir32, with its lowest 32 atoms held, in a cell of 1.02 nm² by 25 Å, with a dipole correction. Its k-mesh is 2×2 shifted for structures and 3×3 for energies, which are extrapolated from a Gaussian smearing of 0.2 eV. Each energy had a search for lower electronic states. rev-vdW-DF2's also tested for a magnet, and the other methods have spin only where it found one. In a bond or a structure the slab's atoms are marked (s) and the layer's (l), and z is from the slab's highest atom under the layer alone. Atoms count as bonded within 1.22 times the sum of their covalent radii plus 0.1 Å, and hollows of different stacking aren't told apart. Wavenumbers are with the slab held still, so by the reduced mass the stretch of a bond to one of its atoms is too low, by up to about half where that atom is much the lighter. The layer is held still too, so the stretch of a heavy atom's bond to one of its light atoms can be several times too low. The layer serves as the surface. Its atoms stay near their places in the lowest arrangement found in which all touch the slab, and none of the slab's moves by over about 1.8 Å. Each energy is taken against that layer alone. Whatever the equation names is added to the whole layer. Whether such a layer would form, or last at a process's temperature, isn't tested here.", "the_layer_alone_in_rev-vdW-DF2": {"copies_by_their_bonds": {"Al to 2 Al and 2 Ir": 4}}, "known_errors": ["Against 9 binding energies of H, O and small molecules on Ru, Rh and Ir, derived from measurements, the mean absolute error was 0.33 eV (29% of the mean size) in rev-vdW-DF2, 0.49 (43%) in r²SCAN+rVV10, 0.33 (29%) in optB88-vdW and 0.29 (25%) in RPBE. In rev-vdW-DF2, all of them were too strong. RPBE's error is mostly that of NH₃ and two alkanes, which it binds too weakly or not at all. In rev-vdW-DF2, 7 differences between them of over 0.2 eV (0.61 on average) were 25% off, and 100% had the right sign. So rev-vdW-DF2 missed our pass mark (0.2 eV and 25%, with differences under 50% off and 85% right in sign). Trends between faces are barely tested. No measured case had a halogen, a precursor or a large ligand, or was on Mo or a compound.", "In all 26 whole reactions that were checked against tabulated enthalpies (of metal halides, carbonyls and RuO₄), all four methods put the way from the gaseous precursor to the film too far uphill, by a mean 1.6 to 1.9 eV a molecule (47% to 57% of the mean size). Their spread doesn't show this error, and how it's shared among the steps is unknown.", "That check is of clean faces. Among spectators only two values were checked, water's binding among O on Ru and CO's barrier to burning among O on Rh (with 0.44 of a layer, against the measured 0.5), and the mean absolute error was 0.18 eV (20% of the mean size) in rev-vdW-DF2, 0.33 (37%) in r²SCAN+rVV10, 0.18 (21%) in optB88-vdW and 0.27 (30%) in RPBE. These are too few for a pass.", "A lower arrangement may exist. A fragment that is no step's reactant has seldom had such a start.", "Of 161 random states and tops on covered faces, a search twice as long from another seed found one lower by over 0.1 eV for 29 (18%), by 1.12 eV at most, and only a higher one for 25. It found one for 1 of the 2 that had none.", "In 14 random cases with no spin in the narrower cells, VASP's r²SCAN+rVV10 gave the saddles' heights over their two ends within 0.008 eV of this program's on average (1.0% of their mean size), and 0.04 eV at worst."], "search": "The learned potential PET-MAD relaxed 112 starts, and then 64 changes to the lowest. The starts brought the free molecule down onto the layer, and as that could bond its centre to the surface, 48 more were docked. Another learned potential relaxed the lowest again, with more starts. DFT relaxed 4 of the proposed structures.", "reaction": "AlH(CH3)2(g) → AlH(CH3)2*", "its_energy_eV": {"covered": {"rev-vdW-DF2": -1.79, "r²SCAN+rVV10": -2.05, "optB88-vdW": -1.85, "RPBE": -1.47, "range": "0.58 eV, 32% of their mean size (0.26 eV without RPBE)", "signs": "agree"}, "clean": {"rev-vdW-DF2": -2.85, "r²SCAN+rVV10": -3.22, "optB88-vdW": -2.78, "RPBE": -2.13}}, "rise_from_the_clean_face_eV": {"rev-vdW-DF2": 1.07, "r²SCAN+rVV10": 1.18, "optB88-vdW": 0.93, "RPBE": 0.66, "range": "0.52 eV, 54% of their mean size (0.25 eV without RPBE)", "signs": "agree"}, "in_rev-vdW-DF2": {"bonded": "Al to 2 Al; H to 1 Al", "bonded_on_the_clean_face": "Al to 2 Al and 2 Ir; H to 1 Ir", "bonds_to_the_slab_Å": {"Al1–Al(l)": [2.69, 3.1], "H10–Al(l)": [1.67]}, "own_bonds_Å": {"Al1–C2": 1.98, "Al1–C6": 1.97, "Al1–H10": 1.88}, "bader_charge_e": -0.29, "bader_charges_e": {"Al1": 1.99, "C2": -0.7, "C6": -0.7}, "work_function_eV": {"the_layer_alone": 4.16, "with_it": 4.43}, "wavenumbers_cm-1": "28 71 75 95 108 119 123 156 213 498 538 592 618 650 662 705 807 1164 1174 1393 1397 1401 1406 1586 2915 2926 2985 2992 2995 3006", "structure_Å": "Al1 0.00 0.00 3.90; C2 -0.94 -1.73 4.17; H3 -0.92 -2.35 3.25; H4 -2.00 -1.55 4.42; H5 -0.49 -2.32 4.98; C6 0.66 1.12 5.39; H7 -0.18 1.63 5.89; H8 1.19 0.52 6.15; H9 1.35 1.90 5.04; H10 1.66 -0.63 3.31; Al(l) -1.00 1.26 1.75; Al(l) 1.99 -0.84 1.69"}, "doubts": ["Some of these results are doubtful; see the notes after them."], "notes_on_the_results": {"doubts": ["On PET-MAD 92 of 112 starts of AlH(CH3)2* broke up, so it may split as it lands. Its state is only the lowest that stayed whole.", "AlH(CH3)2* on the clean face is 0.72 eV higher in rev-vdW-DF2 in the lowest pose found with no bond past the usual limit.", "On PET-MAD 61 of 112 starts of AlH(CH3)2* on the clean face broke up, so it may split as it lands. Its state is only the lowest that stayed whole."]}, "run_times": ["a search for a fragment's layers with the learned potential PET-MAD (84 atoms): 885 s on 16 vCPUs (AMD EPYC).", "anneals by molecular dynamics, and relaxations with a learned potential, and not DFT (68 atoms): 103 s on one shared H100.", "relaxations with a learned potential, and not DFT, 2 runs (68 to 78 atoms): 1 to 18 s each on one shared H100.", "rev-vdW-DF2 relaxation of a slab in our DFT code, 9 runs (68 to 78 atoms): 27 to 143 s each on 16 vCPUs (AMD EPYC).", "rev-vdW-DF2 single point on a slab in our DFT code, with a search for lower electronic states, 4 runs (68 to 78 atoms): 30 to 418 s each on 16 vCPUs (AMD EPYC, Intel Xeon).", "a search for a fragment's poses with the learned potential PET-MAD (78 atoms): 1,108 s on 16 vCPUs (Intel Xeon).", "r²SCAN+rVV10 single point on a slab in our DFT code, with a search for lower electronic states, 2 runs (68 to 78 atoms): 113 to 124 s each on 16 vCPUs (AMD EPYC).", "optB88-vdW single point on a slab in our DFT code, with a search for lower electronic states, 2 runs (68 to 78 atoms): 36 to 75 s each on 16 vCPUs (AMD EPYC, Intel Xeon).", "RPBE single point on a slab in our DFT code, with a search for lower electronic states, 2 runs (68 to 78 atoms): 22 to 27 s each on 16 vCPUs (AMD EPYC).", "rev-vdW-DF2 force constants of an adsorbate by finite differences in our DFT code, 2 runs (78 atoms): 272 to 274 s each on 16 vCPUs (AMD EPYC)."]}